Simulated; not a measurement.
{"formula": "EuBi2", "space_group": "I4_1/amd", "property": "Mössbauer parameters", "of": {"nucleus": "151Eu"}, "method": {"name": "r²SCAN+rVV10", "program": "dft", "known_error": "In our tests its isomer shifts missed 26 measured ones by 1.3 mm/s on average, of a range of 14."}, "notes": ["The parameters are for atoms at rest. Velocities are for the γ ray of 21.54 keV. The coupling is eQVzz, for the ground level's tabulated quadrupole moment Q of +903 mb (Stone, IAEA, INDC(NDS)-0833, 2021).", "The isomer shift is against EuF₃, from the density at the nucleus by a straight line that is fitted to the measured shifts of 26 sites. It spreads the shifts of Eu(II) about half as widely again as they are measured. For Eu(III) it has held only in oxides and a fluoride. Beside Cl and Br, r²SCAN left that ion partly divalent, and its shift 4 mm/s too low. We haven't compared this nucleus's calculated couplings with measured ones.", "Spin–orbit coupling is left out, which can move the gradients at and beside Eu and Bi. In our tests it moved some heavy elements' by next to nothing, and Bi's in Bi₂Se₃ by over half.", "The gradients are those of the magnetic state, whose order, uneven filling of the orbitals or slight distortion can give a site a gradient or an asymmetry that the structure's symmetry forbids.", "In a metal, Eu that is really trivalent or of intermediate valence can come out too nearly divalent, with a shift that is several mm/s too low.", "Where the asymmetry is near 1, the signs and Vzz's axis say little.", "The remaining notes are on the crystal's structure and ground state.", "A real form can lie above another if it is made at high pressure or temperature. DFT can also misrank two forms, as r²SCAN puts rutile above anatase, and hcp Co above bcc.", "r²SCAN puts Eu's filled 4f levels too high, which narrows the gap of a compound of divalent Eu or closes it, and its volume can be 5% too small."], "caution": "The crystal's structure or ground state is in some doubt; see the notes after the results.", "values": {"sites": {"Eu": {"isomer_shift_mm_per_s": -10.3, "quadrupole_coupling_mm_per_s": -1.76, "Vzz_1e21_V_per_m2": -1.4, "asymmetry": 0.92, "Vzz_axis": "at right angles to c"}}}, "structure": {"origin_choice": 2, "cell": {"a": 4.675, "c": 34.303}, "sites": [["Eu", "8e", 0, 0.25, 0.3016], ["Bi", "8e", 0, 0.25, 0.1229], ["Bi", "8e", 0, 0.25, 0.7817]], "relaxed_in": "r²SCAN+rVV10", "starting_structure": "a calculated one from the Materials Project"}, "ground_state": {"method": "r²SCAN+rVV10", "program": "dft", "energy_above_hull_meV_per_atom": 9, "magnetic_order": "antiferromagnetic"}, "notes_on_the_results": {"notes": ["No hyperfine field is given, since in our tests at Eu and Gd its contact part was 3 to 8 times the whole measured field.", "The remaining notes are on the crystal's structure and ground state.", "The crystal lies 9 meV per atom above another structure of this formula, one from the Materials Project in space group Cmcm.", "r²SCAN+rVV10 can choose the wrong magnetic order in a metal."]}, "run_times": {"this_property": ["r²SCAN+rVV10 single point with electric field gradients, 2 runs (12 atoms, spin-polarised): 86 s (256 k-points) and 2.5 min (512 k-points) on 16 vCPUs (AMD EPYC)."]}}